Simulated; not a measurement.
{"formula": "Y4BBr6", "space_group": "Pbam", "property": "electric field gradients and quadrupole couplings", "method": {"name": "r²SCAN+rVV10", "program": "dft", "known_error": "In our tests on 74 crystals, 83 quadrupole couplings of various elements lay typically 10% from the measured ones, and within 25% four times in five, though small ones can be far off."}, "notes": ["The gradients are for atoms at rest. Vzz is the tensor's principal value of largest size. A coupling is the size of eQVzz/h, for the isotope's tabulated quadrupole moment Q (Stone, IAEA, INDC(NDS)-0833, 2021). A site's number counts its element's sites in the structure's order."], "caution": "Some of these results are doubtful; see the notes after them.", "structure": {"cell": {"a": 12.898, "b": 13.478, "c": 3.936}, "sites": [["Y", "4g", 0.1217, 0.1481, 0], ["Y", "4h", 0.1057, 0.9205, 0.5], ["B", "2a", 0, 0, 0], ["Br", "4g", 0.2402, 0.8236, 0], ["Br", "4h", 0.0126, 0.2635, 0.5], ["Br", "4h", 0.2354, 0.5743, 0.5]], "relaxed_in": "r²SCAN+rVV10", "starting_structure": "a guess, made by putting other elements into another crystal's structure, and relaxing or resizing it with learned potentials"}, "values": {"sites": {"Y1": {"Vzz_1e21_V_per_m2": -8.24, "asymmetry": 0.14}, "Y2": {"Vzz_1e21_V_per_m2": 7.75, "asymmetry": 0.01}, "B": {"Vzz_1e21_V_per_m2": 0.11, "asymmetry": 0.75, "isotope": "11B", "quadrupole_coupling_size_MHz": 0.105, "highest_NQR_line_MHz": 0.057}, "Br1": {"Vzz_1e21_V_per_m2": 11.0, "asymmetry": 0.9, "Vzz_axis": "towards a neighbouring Y", "isotope": "79Br", "quadrupole_coupling_size_MHz": 81.8, "highest_NQR_line_MHz": 46.1}, "Br2": {"Vzz_1e21_V_per_m2": -3.61, "asymmetry": 0.69, "Vzz_axis": "at 81° to its shortest bond (to Y)", "isotope": "79Br", "quadrupole_coupling_size_MHz": 26.9, "highest_NQR_line_MHz": 14.5}, "Br3": {"Vzz_1e21_V_per_m2": -3.63, "asymmetry": 0.68, "Vzz_axis": "at 80° to its shortest bond (to Y)", "isotope": "79Br", "quadrupole_coupling_size_MHz": 27.1, "highest_NQR_line_MHz": 14.6}}}, "ground_state": {"method": "r²SCAN+rVV10", "program": "dft", "energy_above_hull_meV_per_atom": 6, "magnetic_order": "none"}, "notes_on_the_results": {"notes": ["By Löwdin's projections, Br1's p orbital along the axis of Vzz holds 1.75 electrons, and the two across it 1.85 each on average; Br2's p orbital along the axis of Vzz holds 1.80 electrons, and the two across it 1.77 each on average; Br3's p orbital along the axis of Vzz holds 1.80 electrons, and the two across it 1.77 each on average. These counts move charge from anions to cations, so they compare only between sites with like neighbours, and to about 0.03 electron. In our tests an imbalance of under 0.2 electron followed the gradient poorly.", "At Y1, Y2 and B, a coarser mesh of k-points may change the gradient by up to a quarter, or by 0.04 × 10²¹ V/m² where it is small.", "Where the asymmetry is near 1, Vzz's sign and axis say little.", "The remaining notes are on the crystal's structure and ground state.", "The crystal lies 6 meV per atom above another structure of this formula, a measured one (COD 8103478) in space group C2/c."]}, "run_times": {"this_property": ["r²SCAN+rVV10 single point with electric field gradients, 2 runs (22 atoms): 30 s (144 k-points) and 48 s (288 k-points) on 16 vCPUs (Intel Xeon).", "r²SCAN+rVV10 single point (22 atoms, 144 k-points): 60 s on 16 vCPUs (Intel Xeon).", "Together these used 37 vCPU-minutes."]}}